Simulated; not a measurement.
{"formula": "BaCaAu2P2", "space_group": "P-3m1", "property": "optical response and colour of a metal", "method": {"name": "r²SCAN", "program": "dft", "known_error": "In our tests on 21 metals, its reflectance near 633 nm missed the measured one by 4 percentage points in the median, but by 19 to 28 in copper, TiN and AuAl₂, and in an earlier test by 38 in VN."}, "notes": ["The spectrum is that of independent particles, without local fields or spin–orbit coupling. The free electrons' damping isn't calculated, but taken as 0.1 eV. The transitions between bands are smeared by 0.1 eV, and their lifetimes, which would smooth peaks and dips, are left out.", "A reflectance is a flat surface's at normal incidence, and the colour is that of its mirror reflection in daylight. They and ε are means over polarisations. The film is free-standing and has that mean ε, and the sunlight is AM1.5G. The sphere is far smaller than the wavelength, and a value for a range is a mean over photon energy.", "r²SCAN puts the filled d bands of Au too high, so any transitions from them begin too low, in a true metal by some tenths of an eV."], "caution": "Some of these results are doubtful; see the notes after them.", "values": {"unscreened_plasma_energy_of_free_electrons_eV": null, "polarisation_of_plasmon_and_onset": "none, as they are those of the mean ε", "lowest_plasmon_eV": null, "interband_onset_eV": null, "reflectance_percent": {"450 nm": 40, "550 nm": 42, "633 nm": 39, "650 nm": 39}, "permittivity_at_633_nm": {"ε1": 12, "ε2": 11}, "interband_ε2": {"0.5 eV": 14, "0.75 eV": 12, "1 eV": 7.0, "1.25 eV": 5.8, "1.5 eV": 8.1, "2 eV": 11, "3 eV": 13, "5 eV": 8.0}, "colour_CIELAB": {"L*": 70, "a*": -2, "b*": 0, "C*": 2}, "sunlight_absorbed_by_an_opaque_piece_percent": 61, "daylight_through_a_10_nm_film_percent": 31, "width_of_hyperbolic_range_eV": 0.0, "absorption_of_a_small_sphere_in_water_um2_per_um3": {"400 to 700 nm": 11, "700 to 1350 nm": 3.3}, "mean_interband_ε2_from_800_to_2500_nm": 9.2}, "structure": {"cell": {"a": 4.346, "c": 8.486}, "sites": [["Ba", "1a", 0, 0, 0], ["Ca", "1b", 0, 0, 0.5], ["Au", "2d", "1/3", "2/3", 0.2792], ["P", "2d", "1/3", "2/3", 0.7315]], "relaxed_in": "r²SCAN", "starting_structure": "a calculated one from the Open Quantum Materials Database"}, "ground_state": {"method": "r²SCAN", "program": "dft", "energy_above_hull_meV_per_atom": 0, "magnetic_order": "none"}, "notes_on_the_results": {"notes": ["In this method it is a semimetal, whose few free carriers depend on how the Fermi level is smeared. Their plasma energy comes out about 1.1 eV (1.3 across c and 0.6 along c), which is too rough to count as a value, and the plasmon gets none either.", "Up to 8 eV, the mean ε₂ of the transitions between bands has local peaks of 16 at 0.6 eV and 14 at 2.4 eV. It is already over 1 at 0.3 eV, the lowest energy that is looked at, so no onset is given.", "At 633 nm, depending on the polarisation, it reflects 41% across c and 36% along c, a contrast of 5 points.", "The absorption of a small sphere of it in water has no strong, clear peak between 0.5 and 5 eV, but rises to 50 μm² per μm³ by 5 eV. The sphere's plasmon needs ε₁ near −3.5 and a small ε₂.", "From 4.89 eV to 7.01 eV, ε₁ is negative for one polarisation and positive for another, and that is the widest of several such stretches. But to count as hyperbolic it has to be larger in size than ε₂ in both, and no such range is 0.05 eV wide. Within that stretch it comes nearest at 6.38 eV, where ε is −1.1 + 4.7i across c and 0.98 + 4.0i along c."]}, "run_times": {"this_property": ["r²SCAN single point with independent-particle optics (6 atoms, 500 k-points, 84 bands, k·p interpolation between the k-points): 48 s on 4 vCPUs (AMD EPYC)."]}}